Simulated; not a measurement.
{"formula": "BaAg4Se3", "space_group": "Cmcm", "property": "elastic stiffness", "method": {"name": "r²SCAN, from the stresses under strains of about 1% with the atoms relaxed, at 0 K", "program": "dft", "known_error": "In our tests of r²SCAN on semiconductors and insulators without moments, the bulk modulus was typically 6% from the measured one (167 crystals), and the shear modulus 4%, mostly too high (57). The strained cells have tetrahedra with Blöchl's correction."}, "notes": ["The constants are the independent ones, in Voigt's notation, with x along a and y in the plane of a and b.", "The first three moduli are a polycrystal's, as Hill's means of Reuss's and Voigt's bounds, and they give the sound speeds and the Debye temperature. The hydrostatic bulk modulus is a single crystal's, in the limit of zero pressure. The minimum conductivity is Cahill's estimate of what vibrations alone would carry in the same solid fully disordered, at high temperature, and isn't the crystal's.", "An elastically stable crystal can still have unstable vibrations.", "The remaining notes are on the crystal's structure and ground state.", "r²SCAN puts Cu's and Ag's filled d levels too high, so such a compound's gap is typically 0.6 to 1.1 eV too narrow, and can close."], "caution": "Some of these results are doubtful; see the notes after them.", "values": {"bulk_modulus_GPa": 47.5, "shear_modulus_GPa": 8.0, "young_modulus_GPa": 22.8, "poisson_ratio": 0.42, "elastically_stable": true, "elastic_constants_GPa": {"C11": 96.1, "C12": 39.7, "C13": 36.1, "C22": 53.7, "C23": 38.0, "C33": 61.4, "C44": 8.7, "C55": 1.7, "C66": 11.4}, "density_g_per_cm3": 6.9, "hydrostatic_bulk_modulus_GPa": 46.1, "bulk_modulus_bounds_GPa": [46.1, 48.8], "shear_modulus_bounds_GPa": [5.2, 10.9], "universal_anisotropy_index": 5.5, "bulk_over_shear_modulus": 5.92, "young_moduli_along_x_y_z_GPa": [64.9, 26.2, 33.5], "linear_compressibilities_along_x_y_z_per_TPa": [2.97, 10.9, 7.78], "longitudinal_sound_speed_km_per_s": 2.9, "transverse_sound_speed_km_per_s": 1.08, "mean_sound_speed_km_per_s": 1.22, "debye_temperature_K": 126, "minimum_lattice_thermal_conductivity_W_per_m_K": 0.34}, "structure": {"cell": {"a": 4.488, "b": 15.261, "c": 11.316}, "sites": [["Ag", "8f", 0, -0.0016, 0.1264], ["Ag", "8f", 0, 0.4035, 0.01], ["Ba", "4c", 0, 0.754, 0.25], ["Se", "4c", 0, 0.4244, 0.25], ["Se", "8f", 0, 0.1638, 0.0625]], "relaxed_in": "r²SCAN", "starting_structure": "a calculated one, made by putting other elements into a structure from the Materials Project or the Crystallography Open Database and relaxing it with the learned potential PET-OMat"}, "ground_state": {"method": "r²SCAN", "program": "dft", "energy_above_hull_meV_per_atom": 13, "magnetic_order": "none"}, "notes_on_the_results": {"notes": ["The crystal is so anisotropic that its polycrystal's shear modulus, and what follows from that, is only a rough guide."]}, "run_times": {"this_property": ["r²SCAN relaxation in a fixed cell for the elastic constants, 7 runs (16 atoms, 1,014 k-points): from 81 s (3 steps) to 3.8 min (5 steps) on 16 vCPUs (Intel Xeon), summing to 18 min.", "r²SCAN single point for the elastic constants (16 atoms, 1,014 k-points): 45 s on 16 vCPUs (Intel Xeon).", "Together these used 5.1 vCPU-hours."]}}